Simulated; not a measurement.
{"formula": "MnZrSe4", "space_group": "C2/m", "property": "lattice thermal conductivity", "of": {"temperature_K": 300}, "method": {"name": "the phonons' Boltzmann equation with three-phonon, four-phonon and isotope scattering but none by electrons or spins, and wave-like tunnelling between branches, on forces from r²SCAN+rVV10", "program": "The DFT code, phono3py 4.13 and FourPhonon 1.3, with our own scripts for the force constants", "known_error": "In our test on six metals, against the lattice's part in published calculations that have the electrons' scattering, three came within 15% and three were about 2 to 4 times too high, and four carbides and nitrides that we checked for their high values were 4 to 9 times too high."}, "notes": ["The crystal is taken as perfectly ordered, and any mixing of its elements on one kind of site, as in a solid solution, would usually lower the conductivity, and greatly if their masses differ widely.", "The conductivity is a mean over directions, for the perfect lattice as it is at 0 K, whether or not that survives to this temperature.", "The force constants were fitted to the forces in 244 randomly displaced supercells, without the long-range forces of Born charges, which need a gap.", "Across weak bonds the value is the least sure: in three layered crystals, other random supercells moved it by 11 to 24%, and the ratio of the best direction to the worst by up to 37%.", "The forces are those of the ferromagnetic state that was calculated, at 0 K. Heat that the spins carry is left out, and so is their scattering of phonons. That scattering would lower the lattice's part, above all where the spins are disordered.", "The strongest bonds set the cubic forces' share, which says little of a loosely held atom.", "The carriers' medians are weighted by the heat that each mode carries, and that of the free path needn't be the product of the other two. These medians follow whichever modes still carry the heat, so more scattering can raise them.", "The carriers' speed along a direction is only its part that way, and the figures that name no direction are of the mean.", "Branches are counted from the lowest at each wavevector.", "The phonons' mesh has 2,090 wavevectors, and a listed mode's share of the heat is that of all its equivalent wavevectors together. The modes nearest Γ also stand for the longer waves that the mesh misses, so their shares, and those of the lowest frequencies, depend on the mesh.", "Tunnelling between branches is in the conductivity, and is left out of the shares of the heat and of the medians.", "An element's sites are numbered in the order in which the structure lists them.", "The heat capacity and the diffusivity too are the vibrations' alone.", "The supercells' electrons are smeared by 0.2 eV, which weakens any anomaly that comes from the Fermi surface.", "Wavevectors q are in the reciprocal axes of the conventional cell.", "The remaining notes are on the crystal's structure and ground state.", "Without a U, r²SCAN+rVV10 can turn an insulating sulfide or selenide with moments into a metal, as r²SCAN did GaV₄S₈ in our tests, though most such metals had no gap in HSE06 either.", "r²SCAN+rVV10 can give a metal moments that are too large, or that the real one lacks, and can choose the wrong order."], "structure": {"cell": {"a": 13.603, "b": 3.686, "c": 6.288, "beta": 116.79}, "sites": [["Mn", "2a", 0, 0, 0], ["Zr", "2d", 0, 0.5, 0.5], ["Se", "4i", 0.1274, 0, 0.4416], ["Se", "4i", 0.3776, 0, 0.0262]], "relaxed_in": "r²SCAN+rVV10", "starting_structure": "a calculated one from the Alexandria database"}, "values": {"conductivity_W_per_m_K": 4.2, "conductivity_by_axis_W_per_m_K": {"a": 1.9, "b": 7.1, "c": 4.4}, "principal_conductivities_W_per_m_K": [1.1, 4.4, 7.1], "isotopically_pure_conductivity_W_per_m_K": 4.2, "conductivity_in_100_nm_grains_W_per_m_K": 2.8, "conductivity_by_axis_within_one_100_nm_grain_W_per_m_K": {"a": 1.1, "b": 5.0, "c": 2.8}, "frequency_below_which_heat_is_carried_in_100_nm_grains_cm-1": {"50%": 49, "90%": 131}, "percent_of_heat_by_the_lowest_three_branches_in_100_nm_grains": 74, "lattice_thermal_diffusivity_mm2_per_s": 2.5, "isochoric_heat_capacity_MJ_per_m3_K": 1.68, "heat_carriers": {"median_free_path_nm": 41, "median_speed_km_per_s": 2.1, "median_lifetime_ps": 17, "percent_of_heat_capacity_that_carries_half_the_heat": 1.5}, "heat_carriers_along_the_best_direction": {"median_speed_km_per_s": 1.9, "median_lifetime_ps": 13, "percent_of_heat_capacity_that_carries_half_the_heat": 1.3}, "heat_carriers_along_the_worst_direction": {"median_speed_km_per_s": 1.2, "median_lifetime_ps": 40, "percent_of_heat_capacity_that_carries_half_the_heat": 0.2}, "frequency_below_which_heat_is_carried_cm-1": {"50%": 42, "90%": 102}, "percent_of_heat_by_frequency_cm-1": {"0 to 20": 15, "20 to 40": 33, "40 to 60": 25, "60 to 80": 12, "80 to 100": 6, "100 to 120": 3, "120 to 140": 1, "140 to 160": 2, "over 160": 5}, "percent_of_heat_by_branch": {"1": 21, "2": 23, "3": 38, "4": 4, "5": 4, "6": 3, "7 to 18": 8}, "modes_that_carry_the_most_heat": [{"branch": 3, "at": "q = (1/5, 1/19, 0)", "equivalent_wavevectors": 4, "frequency_cm-1": 24, "speed_km_per_s": 3.9, "lifetime_ps": 56, "percent_of_heat": 1.9}, {"branch": 3, "at": "q = (0, 1/19, 0)", "equivalent_wavevectors": 2, "frequency_cm-1": 21, "speed_km_per_s": 4.4, "lifetime_ps": 74, "percent_of_heat": 1.8}, {"branch": 3, "at": "q = (1/5, 0, −1/11)", "equivalent_wavevectors": 2, "frequency_cm-1": 20, "speed_km_per_s": 3.9, "lifetime_ps": 83, "percent_of_heat": 1.8}, {"branch": 3, "at": "q = (0, 1/19, 1/11)", "equivalent_wavevectors": 4, "frequency_cm-1": 28, "speed_km_per_s": 4.0, "lifetime_ps": 50, "percent_of_heat": 1.7}, {"branch": 3, "at": "q = (1/5, 1/19, −1/11)", "equivalent_wavevectors": 4, "frequency_cm-1": 29, "speed_km_per_s": 4.0, "lifetime_ps": 43, "percent_of_heat": 1.5}, {"branch": 3, "at": "q = (0, 0, 1/11)", "equivalent_wavevectors": 2, "frequency_cm-1": 21, "speed_km_per_s": 4.0, "lifetime_ps": 53, "percent_of_heat": 1.1}, {"branch": 3, "at": "q = (1/5, 1/19, 1/11)", "equivalent_wavevectors": 4, "frequency_cm-1": 30, "speed_km_per_s": 3.4, "lifetime_ps": 43, "percent_of_heat": 0.9}, {"branch": 2, "at": "q = (0, 0, 1/11)", "equivalent_wavevectors": 2, "frequency_cm-1": 11, "speed_km_per_s": 2.2, "lifetime_ps": 120, "percent_of_heat": 0.8}], "heat_capacity_weighted_anharmonic_linewidth_percent_of_frequency": 2.4, "cubic_forces_at_classical_thermal_displacements_percent_of_harmonic": 19, "four_phonon_percent_of_heat_carrying_phonons_scattering": 9, "tunnelling_percent_of_conductivity": 3}, "ground_state": {"method": "r²SCAN+rVV10", "program": "dft", "energy_above_hull_meV_per_atom": 81, "magnetic_order": "ferromagnetic"}, "notes_on_the_results": {"notes": ["The direction of the lowest principal value lies 2° from the normal to b and c.", "In r²SCAN+rVV10 the crystal has no gap, or one of under 0.1 eV. Heat that electrons carry, which is most of a good metal's, is left out, and so is their scattering of phonons. In our test, InAs, InSb and black phosphorus, whose calculated gaps are under 0.1 eV, came within 13% of their measured conductivities. Cu, TiC and θ-TaN came within 15% of the lattice's part in published calculations that have that scattering, but W was 4 times as high. Al was about 2 to 3.5 times as high as published even without it. TiN, HfN, TaC and NbC, which were checked for their high values, were 4 to 9 times as high as published lattice parts.", "The conductivity would be 11% higher without four-phonon scattering, and 4% lower in the relaxation-time approximation.", "Our own correction for the longest sound waves, which phono3py's mesh samples poorly, gives 8% of the conductivity.", "The grains' walls are taken to scatter every phonon. The conductivity in grains includes 0.11 W/(m K) of tunnelling, which was calculated again with the walls' scattering added to the modes' widths. The values by axis within one grain include tunnelling.", "By the fitted force constants, the lowest optical mode at Γ is 67 cm⁻¹, moving the atoms mostly along a, with 68% of its kinetic energy on Se (42% on Se2 and 26% on Se1) and 27% on Zr; and the lowest mode of the waves that double the cell, at the zone-boundary point q = (1, 0, 0), is 22 cm⁻¹, moving the atoms mostly along c, with 69% of its kinetic energy on Se (35% on Se2 and 34% on Se1), 19% on Zr and 12% on Mn. Under 40 cm⁻¹ the fit can be off by tens of cm⁻¹, and can hide a weak instability. A mode can be low because its atoms are heavy, so these shares needn't show which atom is held most loosely.", "A separate calculation of its harmonic spectrum, by frozen waves, found no imaginary mode at its own wavevectors."]}, "run_times": {"this_property": ["Drawing of randomly displaced supercells: 2 s on 4 vCPUs (AMD EPYC).", "r²SCAN+rVV10 single point, 248 runs (spin-polarised): from 12 s (18 atoms, 36 k-points) to 2.1 min (30 atoms, 28 k-points) on 16 vCPUs, summing to 2.5 h.", "phono3py and FourPhonon, phonon Boltzmann transport with three-phonon scattering and randomly sampled four-phonon processes, after a fit of force constants to given forces (6 atoms, 2,090 three-phonon q-points): 5.2 min on 16 vCPUs (AMD EPYC).", "Together these used 41 vCPU-hours."]}}